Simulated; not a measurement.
{"material": "amorphous SiO₂/largely crystalline HfO₂ with an oxide layer of 50% Ge and 50% Mo", "family": "dipole layers between amorphous silica and largely crystalline hafnia", "design": {"dopant": "Mo", "codopant": "Ge", "share": 50}, "added_cations_1e14_per_cm2": {"Ge": 3.63, "Mo": 3.63}, "method": "Learned potentials made this structure. NEP89 quenched the two films, and PET-MAD relaxed them, and then, with every mass set to 25 u, melted the middle of the stack at 5000 K, held it at 3200 K for 4.5 ps, cooled it to 1400 K in 9 ps and then to 100 K, and relaxed it. r²SCAN at 500 eV (PAW, Γ point, dipole correction) then relaxed it for up to 12 steps, towards 0.12 eV/Å. Atoms tagged 0 stayed where the potentials put them, and those tagged 2 moved as one body. The undoped stacks' and crystalline oxides' values were calculated beforehand in the DFT code, with the same PAW files. A threshold shift is the vacuum step of a blank, which is the same stack with a layer of HfO₂, less this stack's.", "check_against_measurements": "This method missed its check: for six elements, differences between mean shifts were 0.32 V off, where 0.25 was allowed and predicting no change gives 0.44. That supports a large change's direction, and not its size. The other quantities are unchecked. No measured shift was compared for Ge. No measured shift was compared for Mo.", "limits": "There is no silicon channel, gate metal or fixed charge, and the layer was put at the interface by hand. The potentials have no explicit long-range electrostatics. PET-MAD's energies favour large dipoles more than r²SCAN's do, so it probably exaggerates differences between layers. The slab's free faces can set its gap. The melt's height is fixed by an assumed volume for each oxide, which the added thickness mostly repeats.", "note": "This is one small glass. Its step scatters from glass to glass by 0.6 to 1.2 V, depending on the layer, so only the mean of many is a prediction. A state's shares are as the DFT code divides it among the atoms, and another division would give other shares.", "zero_of_the_shifts": "The blank only adds HfO₂ to HfO₂, which should shift nothing, yet its vacuum step lies 0.26 ± 0.05 V from that of the stack with no layer, for an unknown cause. So the zero of these shifts is unsure by about that much, and those from the blank were mostly more negative than the measured ones.", "threshold_shift_of_all_cells_V": {"mean": -0.362, "standard_error": 0.067, "cells": 127, "mean_from_the_stack_with_no_layer": -0.097}, "r2SCAN": {"vacuum_step_hafnia_less_silica_eV": -1.138, "slab_gap_eV": 2.132, "highest_filled_state_shares": {"O": 0.95, "Si": 0.0, "Hf": 0.05, "Mo": 0.0, "Ge": 0.0}, "lowest_empty_state_shares": {"O": 0.37, "Si": 0.01, "Hf": 0.0, "Mo": 0.6, "Ge": 0.01}, "threshold_shift_V": -0.48, "largest_force_left_eV_per_angstrom": 0.051, "dopants": {"Ge": {"effective_coordination_number": 3.67, "oxygen_bond_angstrom": 1.733, "share_of_its_oxygens_on_Si": 0.29, "share_of_its_oxygens_on_Hf": 0.43}, "Mo": {"effective_coordination_number": 4.44, "oxygen_bond_angstrom": 1.83, "share_of_its_oxygens_on_Si": 0.1, "share_of_its_oxygens_on_Hf": 0.55}}, "Si_O_Si_bridges": 45, "oxygens_on_one_Si": 6, "O_O_bonds": 0}, "structure_from_the_learned_potentials": {"cell_angstrom": [10.5, 10.5, 30.0], "elements": "O O O O Si O Si O O O O O Si O O Si Si Si O Si Si O O O Si O Si O O Si O O O Si O O O O O Si Si O O Si O O O O O Si Si O O O O O O Si Si O Si O O O Si Si O O Si O O Si O O Hf Hf O O O O O O O O O Hf Hf O Hf O Hf Hf Hf Hf O O Hf O Hf O O O O O O O O Hf Hf O Hf Hf Hf O O O Hf O O O O O O Hf O Hf O O O O O O Hf Hf O O O Hf O O O O Hf Hf Mo Ge O O O O O O O O Mo O O Mo Ge O O Ge O O O O O Mo Ge O O O", "tags": "1011000011011110101110010000111011011111000100010111010000001110010100101121121211222112121112222122121112122222112222212112111112122121111222121111111111111111111111111111", "positions_angstrom": [[3.59, 7.524, 10.454], [8.443, 6.073, 7.812], [4.214, 8.683, 17.232], [4.947, 9.582, 11.673], [9.724, 2.888, 8.294], [2.887, 0.908, 7.998], [4.263, 3.494, 6.966], [10.034, 6.24, 5.802], [0.882, 9.332, 10.014], [0.395, 0.53, 12.017], [4.219, 4.968, 6.299], [10.013, 6.543, 10.35], [3.645, 1.766, 9.208], [5.169, 5.382, 9.849], [2.647, 4.057, 12.63], [7.697, 0.242, 5.824], [0.017, 2.117, 12.179], [8.454, 5.959, 6.179], [6.96, 0.94, 11.266], [2.278, 3.66, 11.078], [5.328, 6.5, 13.312], [3.634, 6.554, 8.161], [2.22, 6.694, 5.997], [8.928, 2.354, 12.048], [1.938, 1.7, 6.912], [7.77, 4.581, 5.589], [6.352, 8.117, 6.083], [4.83, 7.526, 5.939], [7.768, 5.582, 10.212], [5.802, 0.0, 10.656], [6.755, 3.367, 10.737], [3.028, 2.708, 6.21], [8.924, 8.826, 8.993], [9.086, 5.666, 9.28], [8.655, 2.882, 7.106], [8.867, 2.075, 9.492], [3.996, 7.334, 12.918], [5.111, 5.804, 14.728], [3.001, 2.273, 10.606], [7.889, 2.199, 10.826], [7.491, 9.409, 8.466], [9.236, 10.458, 5.38], [0.541, 7.594, 7.897], [0.942, 9.55, 11.618], [6.641, 9.567, 5.351], [3.904, 3.24, 8.558], [10.012, 4.357, 8.928], [6.634, 9.468, 9.79], [6.643, 8.289, 7.666], [3.72, 6.09, 9.693], [6.409, 4.946, 10.775], [2.475, 9.379, 12.077], [7.672, 0.173, 7.458], [3.642, 1.864, 17.602], [0.144, 10.117, 7.665], [0.609, 8.67, 5.496], [5.844, 3.1, 6.795], [0.024, 8.908, 8.745], [0.727, 7.261, 6.297], [7.322, 1.73, 5.271], [10.09, 6.786, 11.981], [0.47, 2.73, 13.623], [2.59, 5.001, 10.191], [1.306, 0.767, 5.74], [0.179, 10.134, 6.034], [3.763, 8.464, 11.763], [0.671, 2.4, 7.713], [0.731, 3.116, 11.087], [3.73, 6.478, 6.563], [7.495, 7.1, 5.537], [4.885, 0.852, 9.634], [7.357, 3.101, 6.178], [10.483, 7.157, 18.889], [2.737, 0.153, 19.207], [7.422, 7.114, 24.301], [1.406, 3.719, 20.666], [1.501, 4.792, 15.284], [8.57, 1.864, 24.728], [8.552, 9.439, 14.034], [8.896, 3.615, 22.916], [8.037, 3.628, 19.021], [2.36, 5.498, 20.835], [3.32, 5.36, 24.726], [0.922, 3.611, 22.723], [0.883, 8.863, 24.681], [1.199, 0.089, 20.644], [9.13, 1.867, 19.528], [8.572, 8.862, 24.729], [6.472, 3.587, 20.533], [6.171, 3.616, 22.716], [3.874, 8.872, 19.337], [5.632, 1.744, 17.046], [1.26, 7.184, 20.586], [7.423, 3.614, 24.302], [3.326, 8.868, 24.725], [6.13, 8.865, 24.67], [4.762, 8.866, 23.195], [7.604, 1.894, 20.918], [10.014, 8.864, 23.206], [3.325, 1.864, 24.724], [7.543, 8.899, 20.832], [3.642, 3.614, 22.908], [10.474, 3.536, 19.307], [5.094, 5.224, 20.859], [10.272, 8.822, 21.02], [3.646, 7.115, 22.916], [7.242, 4.974, 16.58], [4.762, 1.866, 23.195], [7.425, 0.113, 24.302], [0.881, 1.866, 24.683], [10.013, 1.865, 23.208], [2.175, 3.613, 24.305], [6.453, 0.146, 20.596], [1.235, 7.696, 16.375], [8.895, 7.117, 22.91], [6.125, 5.365, 24.673], [2.175, 7.114, 24.306], [6.172, 7.113, 22.714], [0.924, 7.117, 22.722], [3.303, 3.537, 19.623], [3.645, 0.117, 22.908], [6.918, 7.969, 15.949], [5.821, 0.11, 15.917], [2.18, 0.114, 24.307], [7.885, 0.191, 19.07], [6.544, 7.068, 20.606], [4.984, 1.797, 21.035], [10.29, 1.779, 21.15], [8.036, 7.104, 19.127], [0.878, 5.368, 24.674], [5.604, 2.779, 18.847], [8.568, 5.367, 24.725], [4.759, 5.364, 23.197], [3.754, 5.599, 19.149], [6.129, 1.867, 24.669], [2.335, 8.882, 20.878], [10.331, 5.476, 21.042], [9.115, 5.323, 19.444], [5.033, 9.01, 21.039], [8.898, 0.114, 22.916], [0.924, 0.113, 22.726], [6.173, 0.113, 22.716], [9.006, 8.994, 19.401], [10.009, 5.367, 23.201], [3.776, 1.766, 19.41], [5.517, 4.803, 16.084], [7.62, 5.297, 20.848], [7.709, 2.158, 16.764], [9.805, 5.323, 17.214], [5.346, 3.122, 15.692], [8.651, 6.88, 12.768], [6.367, 7.757, 13.458], [5.192, 0.221, 18.955], [1.936, 4.882, 18.113], [8.545, 3.65, 16.292], [5.964, 5.457, 12.255], [4.585, 5.253, 17.415], [8.032, 7.877, 14.249], [0.906, 4.357, 16.901], [5.16, 7.205, 19.229], [0.417, 5.624, 12.741], [5.618, 8.99, 16.389], [9.248, 6.994, 15.346], [2.634, 7.288, 19.029], [2.296, 1.835, 20.813], [0.161, 8.283, 12.25], [8.583, 3.723, 14.623], [10.202, 7.376, 16.954], [1.216, 4.328, 13.634], [9.383, 8.896, 17.268], [10.375, 0.168, 19.15], [10.314, 2.977, 16.68]]}, "structure_after_r2SCAN": {"cell_angstrom": [10.5, 10.5, 30.0], "elements": "O O O O Si O Si O O O O O Si O O Si Si Si O Si Si O O O Si O Si O O Si O O O Si O O O O O Si Si O O Si O O O O O Si Si O O O O O O Si Si O Si O O O Si Si O O Si O O Si O O Hf Hf O O O O O O O O O Hf Hf O Hf O Hf Hf Hf Hf O O Hf O Hf O O O O O O O O Hf Hf O Hf Hf Hf O O O Hf O O O O O O Hf O Hf O O O O O O Hf Hf O O O Hf O O O O Hf Hf Mo Ge O O O O O O O O Mo O O Mo Ge O O Ge O O O O O Mo Ge O O O", "tags": "1011000011011110101110010000111011011111000100010111010000001110010100101121121211222112121112222122121112122222112222212112111112122121111222121111111111111111111111111111", "positions_angstrom": [[3.644, 7.527, 10.476], [8.443, 6.073, 7.812], [4.501, 8.859, 17.206], [4.988, 9.626, 11.672], [9.724, 2.888, 8.294], [2.887, 0.908, 7.998], [4.263, 3.494, 6.966], [10.034, 6.24, 5.802], [0.892, 9.355, 10.0], [0.464, 0.558, 12.007], [4.219, 4.968, 6.299], [10.064, 6.554, 10.33], [3.662, 1.76, 9.196], [5.196, 5.382, 9.878], [2.757, 4.074, 12.572], [7.697, 0.242, 5.824], [0.094, 2.147, 12.183], [8.454, 5.959, 6.179], [6.988, 0.984, 11.276], [2.327, 3.672, 11.044], [5.469, 6.624, 13.333], [3.634, 6.554, 8.161], [2.22, 6.694, 5.997], [9.0, 2.362, 12.068], [1.938, 1.7, 6.912], [7.77, 4.581, 5.589], [6.352, 8.117, 6.083], [4.83, 7.526, 5.939], [7.796, 5.641, 10.202], [5.838, 0.044, 10.657], [6.83, 3.426, 10.807], [3.028, 2.708, 6.21], [8.925, 8.817, 8.986], [9.112, 5.684, 9.273], [8.655, 2.882, 7.106], [8.883, 2.088, 9.506], [4.109, 7.414, 12.951], [5.299, 5.928, 14.756], [3.017, 2.261, 10.591], [7.938, 2.233, 10.861], [7.491, 9.409, 8.466], [9.236, 10.458, 5.38], [0.541, 7.594, 7.897], [0.992, 9.576, 11.602], [6.641, 9.567, 5.351], [3.904, 3.24, 8.558], [10.012, 4.357, 8.928], [6.662, 9.497, 9.8], [6.643, 8.289, 7.666], [3.754, 6.102, 9.696], [6.46, 5.001, 10.802], [2.525, 9.398, 12.047], [7.672, 0.173, 7.458], [3.989, 2.053, 17.583], [0.144, 10.117, 7.665], [0.609, 8.67, 5.496], [5.844, 3.1, 6.795], [0.024, 8.908, 8.745], [0.727, 7.261, 6.297], [7.322, 1.73, 5.271], [10.17, 6.796, 11.958], [0.61, 2.763, 13.602], [2.613, 5.011, 10.151], [1.306, 0.767, 5.74], [0.179, 10.134, 6.034], [3.824, 8.492, 11.767], [0.671, 2.4, 7.713], [0.772, 3.153, 11.073], [3.73, 6.478, 6.563], [7.495, 7.1, 5.537], [4.925, 0.875, 9.612], [7.357, 3.101, 6.178], [10.827, 7.354, 18.835], [3.085, 0.347, 19.182], [7.798, 7.307, 24.262], [1.763, 3.897, 20.64], [1.733, 4.91, 15.194], [8.946, 2.057, 24.689], [8.702, 9.532, 13.892], [9.272, 3.808, 22.876], [8.402, 3.826, 18.956], [2.711, 5.685, 20.791], [3.696, 5.554, 24.687], [1.298, 3.804, 22.684], [1.259, 9.056, 24.642], [1.56, 0.281, 20.61], [9.494, 2.064, 19.481], [8.947, 9.055, 24.69], [6.835, 3.778, 20.488], [6.547, 3.809, 22.677], [4.22, 9.068, 19.324], [5.982, 1.885, 17.03], [1.613, 7.376, 20.545], [7.798, 3.807, 24.263], [3.702, 9.061, 24.686], [6.506, 9.058, 24.631], [5.138, 9.059, 23.156], [7.981, 2.098, 20.873], [10.39, 9.058, 23.167], [3.701, 2.058, 24.685], [7.912, 9.091, 20.786], [4.017, 3.807, 22.868], [10.866, 3.74, 19.242], [5.462, 5.409, 20.81], [10.639, 9.013, 20.975], [4.022, 7.308, 22.876], [7.597, 5.151, 16.484], [5.137, 2.059, 23.156], [7.801, 0.306, 24.263], [1.257, 2.059, 24.644], [10.389, 2.058, 23.168], [2.551, 3.806, 24.266], [6.818, 0.342, 20.556], [1.526, 7.896, 16.307], [9.27, 7.31, 22.871], [6.501, 5.558, 24.634], [2.551, 7.307, 24.267], [6.548, 7.306, 22.675], [1.3, 7.31, 22.682], [3.649, 3.732, 19.576], [4.021, 0.31, 22.869], [7.178, 8.074, 15.927], [6.171, 0.244, 15.898], [2.556, 0.307, 24.268], [8.239, 0.388, 19.03], [6.899, 7.257, 20.564], [5.347, 1.978, 20.995], [10.674, 1.999, 21.096], [8.377, 7.29, 19.08], [1.254, 5.562, 24.635], [5.975, 2.909, 18.821], [8.944, 5.56, 24.686], [5.135, 5.557, 23.158], [4.09, 5.794, 19.107], [6.505, 2.06, 24.63], [2.7, 9.072, 20.861], [10.691, 5.662, 20.996], [9.474, 5.522, 19.401], [5.407, 9.205, 21.006], [9.274, 0.307, 22.877], [1.3, 0.306, 22.687], [6.549, 0.306, 22.677], [9.364, 9.185, 19.362], [10.385, 5.56, 23.162], [4.12, 1.961, 19.382], [5.861, 4.939, 16.061], [7.99, 5.485, 20.802], [8.038, 2.304, 16.748], [10.139, 5.526, 17.159], [5.69, 3.261, 15.674], [8.744, 6.862, 12.764], [6.514, 7.872, 13.463], [5.54, 0.385, 18.919], [2.329, 5.111, 17.979], [8.868, 3.793, 16.262], [6.062, 5.568, 12.267], [5.052, 5.386, 17.467], [8.22, 7.972, 14.2], [1.222, 4.55, 16.859], [5.5, 7.404, 19.205], [0.537, 5.656, 12.701], [5.912, 9.134, 16.363], [9.548, 7.228, 15.283], [2.969, 7.487, 18.995], [2.683, 2.021, 20.795], [0.225, 8.3, 12.228], [8.897, 3.829, 14.59], [10.499, 7.575, 16.894], [1.352, 4.368, 13.595], [9.696, 9.099, 17.234], [10.734, 0.363, 19.115], [10.637, 3.16, 16.653]]}, "run_times": ["melt and quench of 2 cells with the learned potential PET-MAD, 64 runs (172 atoms): 2,213 to 8,244 s each on 4 vCPUs (AMD EPYC, Intel Xeon).", "r²SCAN relaxation, 128 runs (172 atoms): 115 to 1,035 s each on 16 vCPUs (AMD EPYC, Intel Xeon).", "HSE06 single point, 4 runs (172 atoms): 483 to 725 s each on 16 vCPUs (AMD EPYC, Intel Xeon)."]}